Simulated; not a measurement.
{"formula": "Cs2ThF6", "space_group": "Immm", "property": "Bader charges", "method": {"name": "r²SCAN, with Bader's analysis of the density", "program": "our DFT code", "known_error": "In our tests on over 100 crystals, our DFT code's and VASP's mean charges of an element differed by 0.01 e in the median, and by about 0.3 e at most, in perchlorates, where our DFT code's match a calculation with all the electrons."}, "notes": ["A Bader charge is not an oxidation state: in a salt it's usually smaller, and in an alloy it also counts how the atoms share the space.", "Our own script averages the atoms' charges, and gives any maximum of the density on a bond between two like atoms of a non-metal or metalloid to those atoms.", "The values leave out spin–orbit coupling.", "The remaining notes are on the crystal's structure and ground state.", "The gap of a halide in r²SCAN is typically 25 to 35% too narrow, by our tests.", "With spin–orbit coupling a gap in r²SCAN is usually too narrow, so it needn't be nearer the real one than the gap without."], "structure": {"cell": {"a": 4.213, "b": 6.904, "c": 13.475}, "sites": [["Cs", "4i", 0, 0, 0.3332], ["Th", "2a", 0, 0, 0], ["F", "4h", 0, 0.3194, 0.5], ["F", "8l", 0, 0.2028, 0.1324]], "relaxed_in": "r²SCAN", "starting_structure": "a calculated one, made by putting other elements into a structure from the Materials Project or the Crystallography Open Database and relaxing it with the learned potential PET-OMat"}, "values": {"mean_charges_e": {"Cs": 0.93, "Th": 3.01, "F": -0.81}, "mean_basin_volumes_Å3": {"Cs": 35.4, "Th": 17.5, "F": 16.3}}, "ground_state": {"method": "r²SCAN", "program": "our DFT code", "energy_above_hull_meV_per_atom": 18, "magnetic_order": "none"}, "notes_on_the_results": {"notes": ["The basins leave out 5% of the cell, where the density is under 0.001 electrons per bohr³.", "The remaining notes are on the crystal's structure and ground state.", "The crystal lies 18 meV per atom above another structure of this formula, one built by analogy with a form of Rb₂ThF₆, in space group P-62m."]}, "run_times": {"this_property": ["Our DFT code, r²SCAN single point with Bader charges (9 atoms, 192 k-points): 8 s on 4 vCPUs (AMD EPYC)."]}}